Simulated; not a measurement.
{"formula": "Mg3Au4Sn", "space_group": "Im-3m", "property": "orbital make-up of the electronic states", "method": {"name": "r²SCAN, with Löwdin's projections of the states", "program": "our DFT code", "known_error": "In our tests on 61 crystals, our DFT code and VASP agreed within 0.05 eV on a centre and 1 point on a share nine times in ten, but another choice of orbitals often changes a share by 10 to 60% of itself, and typically moves a centre by 0.1 eV, or by 0.3 for an early metal's d and 0.7 for a metal's p."}, "notes": ["Our DFT code projects the states on free atoms' orbitals, made orthogonal by Löwdin's method, and our own script averages over energy, so counts and shares are approximate.", "A shell's centre is the mean energy of the middle 80% of its filled states, over all its element's atoms, and its marks are the means around their 10% and 90% points. Its count includes its share of the bonds, so a formally empty shell has one too.", "Energies are from the Fermi level, and states are counted down to −12 eV, or −17 for Sn 5s and Sn 5p. A shell may have gaps between its marks, so its centre is a mean and needn't be a level. Weight in a distant band can pull a mark far out, and the centre too.", "Densities of states are of both spins, and are converged to about 5%, except beside narrow peaks and in dips. Those at the Fermi level are averaged over about 0.1 eV, so beside a steep edge they take in its tail.", "These states are calculated without spin–orbit coupling, which would split Au 5d and Sn 5p."], "caution": "Some of these results are doubtful; see the notes after them.", "values": {"filled_shells": {"Au 5d": {"electrons_per_atom": 9.8, "centre_eV": -5.18, "lower_mark_eV": -6.2, "upper_mark_eV": -4.0}, "Sn 5s": {"electrons_per_atom": 1.7, "centre_eV": -7.9, "lower_mark_eV": -10.3, "upper_mark_eV": -1.5}, "Sn 5p": {"electrons_per_atom": 3.2, "centre_eV": -4.52, "lower_mark_eV": -7.5, "upper_mark_eV": -1.0}}, "states_at_the_fermi_level_per_eV_per_atom": 0.29, "mean_states_per_eV_per_atom_in_ranges_from_the_fermi_level": {"−1.5 to 0 eV": 0.27, "−0.3 to 0 eV": 0.27, "0 to 0.3 eV": 0.31, "0 to 1.5 eV": 0.29}, "shares_at_the_fermi_level_percent": {"Sn 5p": 16, "Au 5d": 10, "Sn 5s": 6, "the rest": 68}, "states_at_the_fermi_level_per_eV_per_atom_of_its_element": {"Au 5d": 0.06, "Sn 5s": 0.13, "Sn 5p": 0.37}}, "structure": {"cell": {"a": 6.661}, "sites": [["Mg", "6b", 0, 0.5, 0.5], ["Au", "8c", 0.25, 0.25, 0.25], ["Sn", "2a", 0, 0, 0]], "relaxed_in": "r²SCAN", "starting_structure": "a calculated one from the Alexandria database"}, "ground_state": {"method": "r²SCAN", "program": "our DFT code", "energy_above_hull_meV_per_atom": 86, "magnetic_order": "none"}, "notes_on_the_results": {"notes": ["Within 1.5 eV of the Fermi level the density of states, per eV and atom and averaged over about 0.1 eV, is highest (0.36) at the upper end of that range. Within 1.5 eV of the Fermi level it is lowest (0.23) at +1.15 eV.", "The rest of the states lies in shells that aren't named, such as most elements' outer s, or in no orbital, as between the atoms. At the Fermi level it is so large that the named shells are a poor description. Most metals' empty p shells aren't projected on, so their neighbours' counts and shares take in part of that weight."]}, "run_times": {"this_property": ["Our DFT code, r²SCAN single point with density of states (8 atoms, 8×8×8 k-mesh, 14×14×14 k-mesh for the density of states): 24 s on 4 vCPUs (AMD EPYC)."]}}